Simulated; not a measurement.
{"formula": "C2H2Cu3I2N3", "space_group": "P2/c", "property": "orbital make-up of the electronic states", "method": {"name": "r²SCAN+rVV10, with Löwdin's projections of the states", "program": "our DFT code", "known_error": "In our tests on 61 crystals, our DFT code and VASP agreed within 0.05 eV on a centre and 1 point on a share nine times in ten, but another choice of orbitals often changes a share by 10 to 60% of itself, and typically moves a centre by 0.1 eV, or by 0.3 for an early metal's d and 0.7 for a metal's p."}, "notes": ["Our DFT code projects the states on free atoms' orbitals, made orthogonal by Löwdin's method, and our own script averages over energy, so counts and shares are approximate.", "A shell's centre is the mean energy of the middle 80% of its filled states, over all its element's atoms, and its marks are the means around their 10% and 90% points. Its count includes its share of the bonds, so a formally empty shell has one too.", "Energies are from the valence-band top, and states are counted down to −12 eV. A shell may have gaps between its marks, so its centre is a mean and needn't be a level. Weight in a distant band can pull a mark far out, and the centre too.", "The shares of the highest filled and the lowest empty state are means over any states that are degenerate with them. Those within 0.3 eV can differ, since a flatter band nearby can outweigh that state.", "The rest of the states lies in shells that aren't named, such as most elements' outer s, or in no orbital, as between the atoms. Most metals' empty p shells aren't projected on, so their neighbours' counts and shares take in part of that weight.", "These states are calculated without spin–orbit coupling, which would split I 5p.", "The remaining notes are on the crystal's structure and ground state.", "r²SCAN binds monovalent Cu in halides too weakly against divalent Cu and the metal, by 0.3 to 0.5 eV for each Cu atom in our tests against measurement. So it makes the real CuCl, CuBr and CuI unstable, and halides with less Cu too stable.", "r²SCAN+rVV10 puts Cu's and Ag's filled d levels too high, so such a compound's gap is typically 0.6 to 1.1 eV too narrow, and can close."], "caution": "Some of these results are doubtful; see the notes after them.", "structure": {"cell": {"a": 9.531, "b": 4.024, "c": 21.375, "beta": 106.56}, "sites": [["Cu", "2a", 0, 0, 0], ["Cu", "2e", 0, 0.4791, 0.25], ["Cu", "4g", 0.3646, 0.3489, 0.3289], ["Cu", "4g", 0.4605, 0.1555, 0.663], ["C", "4g", 0.0156, 0.3242, 0.1204], ["C", "4g", 0.2038, 0.1854, 0.4274], ["N", "4g", 0.0632, 0.405, 0.3399], ["N", "4g", 0.0676, 0.184, 0.4351], ["N", "4g", 0.2051, 0.3166, 0.371], ["H", "4g", 0.1319, 0.3646, 0.1312], ["H", "4g", 0.3003, 0.0914, 0.4627], ["I", "4g", 0.2883, 0.1591, 0.7438], ["I", "4g", 0.386, 0.3416, 0.0819]], "relaxed_in": "r²SCAN+rVV10", "starting_structure": "a measured one from the Crystallography Open Database"}, "values": {"filled_shells": {"Cu 3d": {"electrons_per_atom": 9.8, "centre_eV": -1.65, "lower_mark_eV": -3.3, "upper_mark_eV": -0.7}, "C 2p": {"electrons_per_atom": 2.2, "centre_eV": -6.32, "lower_mark_eV": -10.2, "upper_mark_eV": -2.4}, "N 2p": {"electrons_per_atom": 3.1, "centre_eV": -5.72, "lower_mark_eV": -9.0, "upper_mark_eV": -2.9}, "H 1s": {"electrons_per_atom": 0.6, "centre_eV": -7.75, "lower_mark_eV": -10.3, "upper_mark_eV": -6.6}, "I 5p": {"electrons_per_atom": 5.4, "centre_eV": -3.41, "lower_mark_eV": -5.2, "upper_mark_eV": -0.7}}, "shares_within_0.3_eV_of_the_valence_band_top_percent": {"Cu 3d": 55, "I 5p": 38, "N 2p": 2, "the rest": 4}, "shares_within_0.3_eV_of_the_conduction_band_bottom_percent": {"N 2p": 27, "C 2p": 24, "I 5p": 7, "Cu 3d": 2, "H 1s": 1, "the rest": 39}, "shares_of_the_highest_filled_state_percent": {"I 5p": 54, "Cu 3d": 45, "the rest": 1}, "shares_of_the_lowest_empty_state_percent": {"N 2p": 30, "C 2p": 25, "I 5p": 5, "Cu 3d": 3, "the rest": 38}}, "ground_state": {"method": "r²SCAN+rVV10", "program": "our DFT code", "energy_above_hull_meV_per_atom": 155, "magnetic_order": "none"}, "notes_on_the_results": {"notes": ["What a shell has below the lowest energy that is counted, as in the 2s bands of N, O and F, is left out, so its count can be short. That limit may run through a band here, so the marks and centres of C 2p and H 1s may depend on it."]}, "run_times": {"this_property": ["Our DFT code, r²SCAN+rVV10 single point with density of states (48 atoms, 54 k-points, 252-point k-mesh for the density of states): 4.0 min on 16 vCPUs (AMD EPYC)."]}}